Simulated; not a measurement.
{"formula": "Ca2InGaTe5", "space_group": "Cmc2_1", "property": "electric field gradients and quadrupole couplings", "method": {"name": "r²SCAN+rVV10", "program": "dft", "known_error": "In our tests on 74 crystals, 83 quadrupole couplings of various elements lay typically 10% from the measured ones, and within 25% four times in five, though small ones can be far off."}, "notes": ["The gradients are for atoms at rest. Vzz is the tensor's principal value of largest size. A coupling is the size of eQVzz/h, for the isotope's tabulated quadrupole moment Q (Stone, IAEA, INDC(NDS)-0833, 2021). A site's number counts its element's sites in the structure's order.", "Spin–orbit coupling is left out, which can move the gradients at and beside In and Te. In our tests it moved some heavy elements' by next to nothing, and Bi's in Bi₂Se₃ by over half.", "The remaining notes are on the crystal's structure and ground state.", "Without spin–orbit coupling, a narrow gap in r²SCAN+rVV10 of a compound of Sb, Te, Hg or Tl can be too wide as well as too narrow.", "With spin–orbit coupling a gap in r²SCAN+rVV10 is usually too narrow, so it needn't be nearer the real one than the gap without."], "caution": "Some of these results are doubtful; see the notes after them.", "structure": {"cell": {"a": 4.212, "b": 20.133, "c": 13.049}, "sites": [["Ca", "4a", 0, 0.1091, 0], ["Ca", "4a", 0, 0.1161, 0.3722], ["In", "4a", 0, 0.2271, 0.6453], ["Ga", "4a", 0, 0.4344, 0.22], ["Te", "4a", 0, 0.0431, 0.6054], ["Te", "4a", 0, 0.2795, 0.9888], ["Te", "4a", 0, 0.3129, 0.2951], ["Te", "4a", 0, 0.3649, 0.6796], ["Te", "4a", 0, 0.4951, 0.3937]], "relaxed_in": "r²SCAN+rVV10", "starting_structure": "a calculated one from the Alexandria database"}, "values": {"sites": {"Ca1": {"Vzz_1e21_V_per_m2": 1.14, "asymmetry": 0.63, "isotope": "43Ca", "quadrupole_coupling_size_MHz": 1.12, "highest_NQR_line_MHz": 0.23}, "Ca2": {"Vzz_1e21_V_per_m2": 0.83, "asymmetry": 0.86, "isotope": "43Ca", "quadrupole_coupling_size_MHz": 0.817, "highest_NQR_line_MHz": 0.161}, "In": {"Vzz_1e21_V_per_m2": 1.99, "asymmetry": 0.29, "isotope": "115In", "quadrupole_coupling_size_MHz": 37.2, "highest_NQR_line_MHz": 6.15}, "Ga": {"Vzz_1e21_V_per_m2": -1.89, "asymmetry": 0.65, "Vzz_axis": "at 14° to its shortest bond (to Te)", "isotope": "69Ga", "quadrupole_coupling_size_MHz": 7.84, "highest_NQR_line_MHz": 4.19}, "Te1": {"Vzz_1e21_V_per_m2": -34.2, "asymmetry": 0.68}, "Te2": {"Vzz_1e21_V_per_m2": -20.8, "asymmetry": 0.26}, "Te3": {"Vzz_1e21_V_per_m2": -10.7, "asymmetry": 0.23}, "Te4": {"Vzz_1e21_V_per_m2": 27.7, "asymmetry": 0.45}, "Te5": {"Vzz_1e21_V_per_m2": 29.6, "asymmetry": 0.22}}}, "ground_state": {"method": "r²SCAN+rVV10", "program": "dft", "energy_above_hull_meV_per_atom": 68, "magnetic_order": "none"}, "notes_on_the_results": {"notes": ["By Löwdin's projections, Ga's p orbital along the axis of Vzz holds 0.66 electrons, and the two across it 0.64 each on average. These counts move charge from anions to cations, so they compare only between sites with like neighbours, and to about 0.03 electron. In our tests an imbalance of under 0.2 electron followed the gradient poorly.", "Where the asymmetry is near 1, Vzz's sign and axis say little."]}, "run_times": {"this_property": ["r²SCAN+rVV10 single point with electric field gradients (18 atoms, 80 k-points): 26 s on 16 vCPUs (AMD EPYC).", "r²SCAN+rVV10 single point (18 atoms, 80 k-points): 39 s on 16 vCPUs (AMD EPYC).", "Together these used 17 vCPU-minutes."]}}